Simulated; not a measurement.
{"material": "amorphous In₅₉Zn₃₄Ga₇ oxide", "family": "amorphous oxide semiconductors", "design": {"base": "In", "second": "Zn", "second_percent": 34, "third": "Ga", "third_percent": 7, "fourth": null, "fourth_percent": 0}, "nominal_atomic_percent": {"Ga": 3.0, "In": 25.32, "O": 57.08, "Zn": 14.59}, "method": "The learned potential PET-MAD-S 1.6 cooled 6 melts of about 99 atoms (starting temperature 3000 to 3400 K) at 66 to 220 K/ps, with its pressure corrected to DFT's, to 45% of their starting temperature, and then to 300 K in a few ps. r²SCAN+rVV10 then relaxed each glass's atoms and volume at 0 K. Springs kept the hot anions from pairing. So fast a quench leaves more disorder than a real glass has, and the composition may really crystallise or unmix. VASP then calculated the cells in r²SCAN+rVV10 at one k-point, without spin. A cell counts as relaxed if no force is over 0.15 eV/Å. A learned potential proposes how the ions follow a strain or a field, and directions in which it slides are pinned. That can leave one cell's modulus a fifth too high. The moduli are Voigt's averages, an upper bound. Neighbours are counted within 1.32 times the cation's usual distance to its three nearest anions, and their means are over the cations. The mean bond length averages each kind of bond's median. The formation energy is from the elements' crystals and molecules, whose runs had their own cutoff and k-meshes, with no correction. The electrons' responses are plain r²SCAN's. ε∞ is from our DFT code, by perturbation theory on a 3×3×3 mesh, with the cells as VASP had relaxed them. The ions' part of κ is VASP's, with Born charges from a finite field at one k-point. The spectrum is VASP's, of independent electrons on a 3×3×3 mesh, with the empty bands raised by HSE06's shift. Tauc's line is fitted where α is 30,000 to 200,000 per cm, and no gap is given where it ends well below the cells' lowest transitions. The index is at 633 nm, from our DFT code's ε∞, with that spectrum's dispersion.", "check_against_measurements": {"summary": "Against measurements on dense films and bulk glasses of oxides and oxynitrides, this method's mean error, and its root-mean-square error in a change, were: density 1% low and 5% (45 cases); Young's modulus 18% low and 21% (29 cases); index 1% high and 3% (34 cases); dielectric constant κ 3% low and 37% (76 cases); Tauc gap 13% low and 23% (31 cases, and 1 with no value). Over amorphous materials of all sorts, they were 1% high and 2% for 50 bond lengths, and 1% high and 13% for 53 coordination numbers. No formation energy or thermal conductivity was compared. Those cases had ε∞ from VASP's finite field at one k-point, so the index and κ with our DFT code's ε∞ haven't been compared with measurements.", "properties": {"density": {"bar": "met", "least_change_taken_as_resolved": "12%"}, "Young's modulus": {"bar": "missed, with an error in a change of 21% (23% among films), against a bar of 11% and 64% for predicting no change", "least_change_taken_as_resolved": "26%"}, "refractive index": {"bar": "missed, with an error in a change of 4.1% among films, against a bar of 3.5% and 19% for predicting no change", "least_change_taken_as_resolved": "7%"}, "dielectric constant κ": {"bar": "missed, with an error in a change of 37% (45% among films), against a bar of 15% and 90% for predicting no change", "least_change_taken_as_resolved": "57%"}, "mean bond length": {"bar": "missed, with an error in a change of 2.7% among films, against a bar of 2% and 22% for predicting no change", "least_change_taken_as_resolved": "4%"}, "mean coordination number": {"bar": "missed, with an error in a change of 13% (15% among films), against a bar of 10% and 69% for predicting no change", "least_change_taken_as_resolved": "17%"}}}, "caution": "Some of these results are doubtful; see the notes after them.", "density_g_per_cm3": {"mean": 6.397, "standard_error": 0.038, "cells": 5}, "youngs_modulus_gpa": {"mean": 105.61, "standard_error": 2.129, "cells": 5}, "refractive_index": {"mean": 2.187, "standard_error": 0.005, "cells": 4}, "static_dielectric_constant": {"mean": 15.135, "standard_error": 0.916, "cells": 4}, "mean_coordination": {"mean": 5.014, "standard_error": 0.052, "cells": 5}, "mean_bond_length_angstrom": {"mean": 2.092, "standard_error": 0.005, "cells": 5}, "formation_energy_ev_per_atom": {"mean": -1.725, "standard_error": 0.002, "cells": 5}, "reuss_lower_bound_on_youngs_modulus_gpa": 98.436, "neighbours": {"Ga": {"O": {"number": 4.333, "median_distance_angstrom": 1.876}}, "In": {"O": {"number": 5.52, "median_distance_angstrom": 2.158}}, "O": {"Ga": {"number": 0.23, "median_distance_angstrom": 1.876}, "In": {"number": 2.447, "median_distance_angstrom": 2.158}, "Zn": {"number": 1.092, "median_distance_angstrom": 1.99}}, "Zn": {"O": {"number": 4.278, "median_distance_angstrom": 1.99}}}, "notes_on_the_results": {"remarks": ["1 of the 6 melts showed Bragg peaks at first, and ended amorphous only when cooled again, faster.", "1 of the 6 melts ended with crystallites or stacked layers, and is left out.", "HSE06's highest filled and lowest empty levels at Γ, which may be a defect's, lie 2.25, 2.18, 1.85, 2.04 eV apart in the cells. It puts the six levels on each side of the gap 1.16 eV further apart, on average, than r²SCAN does.", "No Tauc gap is given, since the fitted line ends below the cells' lowest transitions.", "The cells' own indices are 2.174, 2.186, 2.191, 2.195, and those cells' mean density is 6.380 g/cm³.", "These cells' mean spectrum absorbs at the index's wavelength (α is about 1,000 cm⁻¹), so that figure is the real part."]}, "run_times": ["r²SCAN response to a field in our DFT code, 4 runs (98 to 100 atoms): 27 to 39 s each on one H100."]}